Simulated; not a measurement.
{"formula": "Gd2SiO5", "space_group": "P2_1/c", "property": "vacancy", "of": {"defect": "Si vacancy", "charge": 0}, "method": {"name": "r²SCAN supercell, relaxed in a fixed cell", "program": "dft", "known_error": "In 25 pure metals the vacancy's energy was 0.3 eV from the measured one on average and up to 1.1 eV off, and five vacancies other than O's in compounds with a gap were 0.2 to 1.1 eV too low; no alloy or metallic compound was checked, and of magnetic compounds only two oxides, whose O vacancies were 0.3 and 0.9 eV too high."}, "notes": ["It is in an antiferromagnetic supercell of 128 atoms that repeats every 11.9 Å.", "In the compound the chemical potential of Si is at most its element's, and wherever it is lower, the vacancy costs less by as much.", "Only the neutral defect was calculated, though in a crystal with a gap a charged one may cost less.", "The remaining notes are on the crystal's structure and ground state.", "The gap in r²SCAN is typically 20 to 30% too narrow, by our tests.", "r²SCAN can choose the wrong magnetic order, or give one to a crystal that really has none."], "caution": "Some of these results are doubtful; see the notes after them.", "values": {"formation_energy_with_its_atom_put_in_its_element_eV": 11.95, "the_same_with_no_atom_moved_eV": 15.33, "element_as": "Si (space group Fd-3m)", "change_of_net_moment_muB": 2.0}, "structure": {"cell": {"a": 9.138, "b": 7.045, "c": 6.749, "beta": 107.44}, "sites": [["Gd", "4e", 0.0258, 0.1246, 0.2338], ["Gd", "4e", 0.3858, 0.1462, 0.0831], ["Si", "4e", 0.2979, 0.5868, 0.039], ["O", "4e", 0.1152, 0.637, 0.9925], ["O", "4e", 0.1165, 0.1203, 0.948], ["O", "4e", 0.2949, 0.0695, 0.356], ["O", "4e", 0.3666, 0.0427, 0.7452], ["O", "4e", 0.404, 0.7311, 0.5494]], "relaxed_in": "r²SCAN", "starting_structure": "a calculated one from the Materials Project"}, "ground_state": {"method": "r²SCAN", "program": "dft", "energy_above_hull_meV_per_atom": 0, "magnetic_order": "antiferromagnetic", "kind_of_order_is_decided_in_this_method": false}, "notes_on_the_results": {"notes": ["Relaxing moves the nearest atoms: 4 O by between 0.46 Å inwards and 0.40 Å outwards. That counts only the distance from the site, and the whole move is up to 2.07 Å. The distances that shorten by 0.4 Å or more, to under 3.6 Å, are 1 O–O from 2.64 to 1.23 Å, 1 Gd–O from 4.56 to 2.77 Å, 1 Gd–O from 3.89 to 3.20 Å, 1 Gd–O from 4.99 to 3.53 Å, 1 O–Si from 3.85 to 3.35 Å, 1 O–Si from 4.09 to 3.46 Å and 8 more, which may include new bonds.", "The crystal's gap in r²SCAN is 4.76 eV, and the vacancy leaves 2.0 electrons in it, about 0.5 eV above the valence band, and 2.0 empty states in it, about 1.9 eV above the valence band. Further empty levels lie down to about 0.2 eV under the conduction band, and further filled levels lie up to about 0.2 eV above the valence band.", "Many real oxides, nitrides and halides trap a hole on one or two anions beside a cation's vacancy, and a functional without exact exchange tends to spread it. So such a vacancy's empty levels may lie much deeper in the gap, and nothing here shows that it is a shallow acceptor.", "A learned potential (PET-OMat) gave DFT its first guess. It also pushed the atoms around this vacancy to look for other minima, and the lowest that it reached in that way led DFT to the form that counts. Such a search can miss a still lower one. Six further starting structures for DFT had a new bond or two between the vacancy's anions. Those gave no clearly lower form. Also relaxed: the same site from a starting structure with bonded anions, 0.67 eV higher (its largest move is O's 1.74 Å, its shortest new contact is O–O at 1.47 Å and its highest filled level lies about 1.5 eV above the valence band); the same site from a starting structure with bonded anions, 0.69 eV higher (its largest move is O's 1.42 Å, its shortest new contact is O–O at 1.29 Å and its highest filled level lies about 0.6 eV above the valence band); the same site from a starting structure with bonded anions, 0.92 eV higher (its largest move is O's 0.90 Å, its shortest new contact is O–O at 1.33 Å and its highest filled level lies about 0.5 eV above the valence band); the same site from a starting structure with bonded anions, 1.54 eV higher; the same site from a starting structure with bonded anions, 1.85 eV higher; the same site from the undistorted crystal, 2.48 eV higher.", "The remaining notes are on the crystal's structure and ground state.", "The magnetic order is undecided, since the lowest states are too close to rank with confidence.", "The gap depends on the order: in r²SCAN and on the same k-points, another state, with a net moment of 3.5 μB per formula unit, has a gap that is 0.08 eV narrower."]}, "run_times": {"this_property": ["The learned potential PET-OMat, relaxations of a supercell with a vacancy (127 atoms, 1 defect position): 3.0 min on 16 vCPUs (Intel Xeon).", "r²SCAN relaxation in a fixed cell, 9 runs (4 k-points, spin-polarised): from 1.7 min (128 atoms, 6 steps) to 10 min (127 atoms, 23 steps) on 16 vCPUs (AMD EPYC), summing to 44 min.", "r²SCAN single point, 3 runs (spin-polarised): from 28 s (32 atoms, 48 k-points) to 3.4 min (127 atoms, 12 k-points) on 16 vCPUs (AMD EPYC), summing to 5.8 min.", "r²SCAN single point (32 atoms, 16 k-points, spin-polarised): 38 s on 4 vCPUs (AMD EPYC).", "Together these used 14 vCPU-hours.", "Its runs, timed or not, include those on the perfect crystal, but not any shared ones behind its element's energy."]}}